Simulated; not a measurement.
{"material": "LiIn", "space_group": "Fd-3m (227)", "method": "Plane-wave PAW DFT in our DFT code, on a perfect, fully ordered crystal, which may really be disordered, or stable only at another pressure or temperature. The main method, r²SCAN, relaxed it at 0 K within its space group, and searched its primitive cell for a lower electronic or magnetic state. Its Fermi surface is in r²SCAN, PBEsol, LAK (the meta-GGA of Lebeda, Aschebrock and Kümmel), HSE06 and r²SCAN with spin–orbit coupling, all from that structure and any moments, with no further search. Spin–orbit coupling is left out unless it's named. The interpolated bands were cut into sheets at a row of energies, for a thermal mean at 295 K, and Chambers's formula was summed over the electrons' semiclassical orbits on them, without magnetic breakdown. Except in any section on phonons, the scattering isn't calculated. Every state is assumed to have either the same mean free path λ or the same relaxation time, whose size then cancels from the weak-field Hall coefficient. In r²SCAN with spin–orbit coupling the sheets are the program's coarser ones, since the run with the usual ones failed. The Hall tensors for assumed scattering in r²SCAN with spin–orbit coupling, at 295 K, and any bands' parts of them, come instead from further runs, in which our own code summed the weak-field limit of Chambers's formula over the sheets' triangles, with no orbits. Those sheets were cut at the usual accuracy.", "definitions": "The Hall tensor R is that of E = (R B) × J, and is negative for electrons. Its mean is a third of its trace. The Hall density is 1/|eR|, from that mean, and counts the carriers only for a single round pocket. ρλ is the resistivity times an equal path, and its mean is that of the mean conductivity. The Hall mobility is the size of the mean R over the mean resistivity, so in an anisotropic metal it mixes directions. It's left out where the anisotropy is extreme, or puts it above the mobility for every choice of axes. The ballistic conductance is per area of the named plane. x lies along a, y in the plane of a and b, and z at right angles to both.", "tests": "Our tests, as shares of a Hall tensor's largest component (or of 0.5e-10 m³/C, if that is more), for assumed scattering: in the main method, finer meshes and sheets moved about 4,000 metals' tensors at 0 K by a median 0.3%, about one in 100 by over 10%, and the worst by 56%. Our own sum over the triangles stands in for the orbits where the usual sheets failed, where ρλ differs over tenfold between directions, or where the tensors at 0 and 295 K lie very far apart. In PBEsol, VASP with BoltzTraP2 repeated 131 cells of up to 8 atoms within a median 2.5% for equal paths and 5% for equal times, though a tenth were over about 20% off, and the worst 73%. The finer settings moved the mean transverse magnetoresistance at 100 T nm by a median 0.3% of itself and up to 20%, where it's over 0.001%. HSE06's k-mesh is twice as coarse as the others', and neither it nor the phonons' meshes were tested.", "lab_check": "Our Hall coefficients missed their lab check, which was fixed beforehand for equal paths. In 15 nonmagnetic compounds at room temperature, two of them silicides and none an aluminide, the main method's differed from the measured ones by a median 59%, with one sign wrong, and 5 of 14 elements' signs were wrong too. For equal times the compounds' differed by 57%, with no sign wrong. With the phonons' own scattering they differed by 39%, with no sign wrong, in the 14 that gave a value. Most of the measurements are of films or were read off figures, and three doubtful ones were left out. Other studies of three of our worst misses, which we looked for only afterwards, differ from those used by up to tenfold and lie nearer to ours, so these figures may overstate our errors up to twofold.", "series": ["The In–Li system: Hall coefficients", "Crystals in Fd-3m with 2 Li and 2 X in the primitive cell: Hall coefficients"], "doubts": ["Some of these results are doubtful; see the notes after them."], "with_the_phonons'_scattering": {"method": "The linearised Boltzmann equation was solved at 295 K, at each functional's own 0 K lattice and without spin–orbit coupling, with harmonic phonons and their couplings from density-functional perturbation theory. It leaves out thermal expansion, anharmonicity, defects and all other scattering. The mean free path is ρλ over the resistivity, averaged over three axes.", "no_result": {"r²SCAN": "Its harmonic phonons have imaginary modes, of up to 2.3i meV, beside which the scattering has no converged value.", "PBEsol": "Its harmonic phonons have imaginary modes, of up to 3.2i meV, beside which the scattering has no converged value.", "RPBE": "Its harmonic phonons have imaginary modes, of up to 3.7i meV, beside which the scattering has no converged value."}}, "Hall_coefficient_at_295_K_for_assumed_scattering_1e-10_m3_C": {"r²SCAN": {"equal_mean_free_paths": -1.3, "equal_relaxation_times": 44.8}, "PBEsol": {"equal_mean_free_paths": -6.41, "equal_relaxation_times": 18.8}, "LAK": {"equal_mean_free_paths": -1.14, "equal_relaxation_times": 38.5}, "HSE06": {"equal_mean_free_paths": -0.666, "equal_relaxation_times": 41.7}, "r²SCAN with spin–orbit coupling": {"equal_mean_free_paths": -3.88, "equal_relaxation_times": 36.8}}, "its_mean_for_equal_paths": {"sign": "All 5 methods with a value have it negative, though they share that assumption.", "range_across_methods_1e-10_m3_C": 5.74, "as_percent_of_their_mean_size": 210.0, "equal_times_give_the_opposite_sign_in": ["r²SCAN", "PBEsol", "LAK", "HSE06", "r²SCAN with spin–orbit coupling"]}, "by_band_in_r²SCAN_for_equal_paths": {"about": "The bands near the Fermi level, upwards in energy, but for those with next to no part. Two that a screw axis sticks together on a face of the zone count as one.", "bands": [{"percent_of_the_conductivity": 1.5, "part_of_the_mean_Hall_coefficient_1e-10_m3_C": 1.86}, {"percent_of_the_conductivity": 5.5, "part_of_the_mean_Hall_coefficient_1e-10_m3_C": 4.77}, {"percent_of_the_conductivity": 42.5, "part_of_the_mean_Hall_coefficient_1e-10_m3_C": 17.6}, {"percent_of_the_conductivity": 45.8, "part_of_the_mean_Hall_coefficient_1e-10_m3_C": -20.4}, {"percent_of_the_conductivity": 4.7, "part_of_the_mean_Hall_coefficient_1e-10_m3_C": -5.11}]}, "magnetoresistance": {"about": "The rise of the resistivity in a field, in % and to no finer than 0.001, for equal paths. It depends only on the field times the path. A mean is over fields and currents along x, y and z. These values have no lab check.", "transverse_mean": {"r²SCAN": {"100 T nm": 4.7, "1000 T nm": 140.0}, "PBEsol": {"100 T nm": 4.2, "1000 T nm": 130.0}, "LAK": {"100 T nm": 4.3, "1000 T nm": 130.0}, "HSE06": {"100 T nm": 4.5, "1000 T nm": 140.0}, "r²SCAN with spin–orbit coupling": {"100 T nm": 4.2, "1000 T nm": 140.0}}, "longitudinal_mean": {"r²SCAN": {"100 T nm": 2.7, "1000 T nm": 57.0}, "PBEsol": {"100 T nm": 2.8, "1000 T nm": 60.0}, "LAK": {"100 T nm": 2.3, "1000 T nm": 50.0}, "HSE06": {"100 T nm": 2.6, "1000 T nm": 55.0}, "r²SCAN with spin–orbit coupling": {"100 T nm": 2.5, "1000 T nm": 58.0}}}, "Fermi_surface": {"r²SCAN": {"rho_lambda_1e-16_ohm_m2": 48.0, "mean_speed_1e5_m_s": 7.65, "ballistic_conductance_1e15_S_m2": {"(001)": 0.156, "(110)": 0.156, "(111)": 0.154}}, "PBEsol": {"rho_lambda_1e-16_ohm_m2": 32.5, "mean_speed_1e5_m_s": 7.73, "ballistic_conductance_1e15_S_m2": {"(001)": 0.234, "(110)": 0.23, "(111)": 0.225}}, "LAK": {"rho_lambda_1e-16_ohm_m2": 43.5, "mean_speed_1e5_m_s": 7.71, "ballistic_conductance_1e15_S_m2": {"(001)": 0.172, "(110)": 0.173, "(111)": 0.17}}, "HSE06": {"rho_lambda_1e-16_ohm_m2": 46.1, "mean_speed_1e5_m_s": 7.93, "ballistic_conductance_1e15_S_m2": {"(001)": 0.163, "(110)": 0.163, "(111)": 0.16}}, "r²SCAN with spin–orbit coupling": {"rho_lambda_1e-16_ohm_m2": 50.0, "mean_speed_1e5_m_s": 7.26, "ballistic_conductance_1e15_S_m2": {"(001)": 0.15, "(110)": 0.151, "(111)": 0.148}}}, "at_0_K": {"Hall_coefficient_1e-10_m3_C": {"r²SCAN": {"equal_mean_free_paths": -1.46, "equal_relaxation_times": 47.1}, "LAK": {"equal_mean_free_paths": -2.19, "equal_relaxation_times": 39.6}, "HSE06": {"equal_mean_free_paths": -1.86, "equal_relaxation_times": 43.0}, "r²SCAN with spin–orbit coupling": {"equal_mean_free_paths": -4.15, "equal_relaxation_times": 39.0}}, "largest_change_of_a_component_with_finer_meshes_and_sheets_in_r²SCAN": {"equal_mean_free_paths": {"1e-10_m3_C": 0.02, "percent_of_the_largest_component": 1.4}, "equal_relaxation_times": {"1e-10_m3_C": 0.012, "percent_of_the_largest_component": 0.0}}}, "copper_calculated_likewise": {"Hall_coefficient_at_295_K_1e-10_m3_C": {"with_the_phonons'_scattering": {"r²SCAN": -0.399, "PBEsol": -0.389, "RPBE": -0.477}, "equal_mean_free_paths": {"r²SCAN": -0.357, "PBEsol": -0.358, "LAK": -0.35, "HSE06": -0.375}, "equal_relaxation_times": {"r²SCAN": -0.452, "PBEsol": -0.453, "LAK": -0.444, "HSE06": -0.472}}, "transverse_magnetoresistance_at_100_T_nm_percent": {"r²SCAN": 0.027, "PBEsol": 0.027, "LAK": 0.027, "HSE06": 0.028}}, "structure_in_r²SCAN": {"conventional_cell": {"lengths_A": [6.8282, 6.8282, 6.8282], "angles_deg": [90.0, 90.0, 90.0]}, "primitive_vectors_A": [[0.0, 3.4141, 3.4141], [3.4141, 0.0, 3.4141], [3.4141, 3.4141, 0.0]], "fractional_sites": [["Li", 0.75, 0.75, 0.75], ["Li", 0.5, 0.5, 0.5], ["In", 0.0, 0.0, 0.0], ["In", 0.25, 0.25, 0.25]]}, "notes_on_the_results": {"doubts": ["Its lattice has imaginary harmonic phonons at 295 K in r²SCAN, PBEsol and RPBE, of up to 3.7i meV. Whether the real crystal keeps this structure wasn't calculated. In r²SCAN and RPBE the program warned that its phonons hadn't converged with their meshes.", "The mean Hall coefficient's sign depends on the scattering: r²SCAN's for equal paths is the opposite of that for equal times, and so may be wrong.", "In r²SCAN its bands' parts of the mean Hall coefficient for equal paths nearly cancel, so unequal scattering could change even its sign."]}, "run_times": ["r²SCAN relaxation of the crystal, with a search for lower electronic states, in our DFT code (4 atoms): 27 s on 32 vCPUs (Intel Xeon).", "r²SCAN Fermi sheets at 295 K, with their orbits in a magnetic field, in our DFT code (4 atoms): 371 s on 16 vCPUs (Intel Xeon).", "r²SCAN Fermi sheets at 0 K, with their orbits in a magnetic field, in our DFT code, 2 runs (4 atoms): 15 to 23 s each on 16 vCPUs (AMD EPYC, Intel Xeon).", "PBEsol Fermi sheets at 295 K, with their orbits in a magnetic field, in our DFT code (4 atoms): 116 s on 16 vCPUs (AMD EPYC).", "LAK Fermi sheets at 295 K, with their orbits in a magnetic field, in our DFT code (4 atoms): 136 s on 16 vCPUs (AMD EPYC).", "LAK Fermi sheets at 0 K, with their orbits in a magnetic field, in our DFT code (4 atoms): 32 s on 16 vCPUs (Intel Xeon).", "HSE06 Fermi sheets at 295 K, with their orbits in a magnetic field, in our DFT code (4 atoms): 108 s on 16 vCPUs (Intel Xeon).", "HSE06 Fermi sheets at 0 K, with their orbits in a magnetic field, in our DFT code (4 atoms): 30 s on 16 vCPUs (Intel Xeon).", "r²SCAN with spin–orbit coupling Fermi sheets at 295 K, with their orbits in a magnetic field, in our DFT code, in which at least one calculation stopped for want of memory: 22 s on 16 vCPUs (AMD EPYC).", "r²SCAN with spin–orbit coupling Fermi sheets at 295 K, with their orbits in a magnetic field, in our DFT code (4 atoms): 36 s on 16 vCPUs (AMD EPYC 9755).", "r²SCAN with spin–orbit coupling Fermi sheets at 0 K, with their orbits in a magnetic field, in our DFT code (4 atoms): 13 s on 16 vCPUs (AMD EPYC).", "r²SCAN phonons and their Hall coefficient, in our DFT code (4 atoms): 1,699 s on 32 vCPUs (AMD EPYC 9755).", "PBEsol relaxation of the crystal, with a search for lower electronic states, in our DFT code (4 atoms): 16 s on 32 vCPUs (AMD EPYC 9755).", "PBEsol phonons and their Hall coefficient, in our DFT code (4 atoms): 1,395 s on 32 vCPUs (AMD EPYC 9755).", "RPBE relaxation of the crystal, with a search for lower electronic states, in our DFT code (4 atoms): 15 s on 32 vCPUs (Intel Xeon).", "RPBE phonons and their Hall coefficient, in our DFT code (4 atoms): 1,897 s on 32 vCPUs (Intel Xeon).", "r²SCAN with spin–orbit coupling Fermi sheets at 295 K, for the sum over their triangles, in our DFT code (4 atoms): 306 s on 16 vCPUs (Intel Xeon)."]}